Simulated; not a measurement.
{"formula": "MoMnB3", "space_group": "Cmcm", "property": "orbital make-up of the electronic states", "method": {"name": "r²SCAN, with Löwdin's projections of the states", "program": "our DFT code", "known_error": "In our tests on 61 crystals, our DFT code and VASP agreed within 0.05 eV on a centre and 1 point on a share nine times in ten, but another choice of orbitals often changes a share by 10 to 60% of itself, and typically moves a centre by 0.1 eV, or by 0.3 for an early metal's d and 0.7 for a metal's p."}, "notes": ["Our DFT code projects the states on free atoms' orbitals, made orthogonal by Löwdin's method, and our own script averages over energy, so counts and shares are approximate.", "A shell's centre is the mean energy of the middle 80% of its filled states, over all its element's atoms, and its marks are the means around their 10% and 90% points. Its count includes its share of the bonds, so a formally empty shell has one too.", "Energies are from the Fermi level, and states are counted down to −12 eV, or −17 for Mo 4d and B 2p. A shell may have gaps between its marks, so its centre is a mean and needn't be a level. Weight in a distant band can pull a mark far out, and the centre too.", "Densities of states are of both spins, and are converged to about 5%, except beside narrow peaks and in dips. Those at the Fermi level are averaged over about 0.1 eV, so beside a steep edge they take in its tail.", "The rest of the states lies in shells that aren't named, such as most elements' outer s, or in no orbital, as between the atoms. Most metals' empty p shells aren't projected on, so their neighbours' counts and shares take in part of that weight.", "The remaining notes are on the crystal's structure and ground state.", "r²SCAN can give a metal moments that are too large, or that the real one lacks, and can choose the wrong order."], "structure": {"cell": {"a": 3.117, "b": 18.247, "c": 3.021}, "sites": [["Mo", "4c", 0, 0.0733, 0.25], ["Mn", "4c", 0, 0.7953, 0.25], ["B", "4c", 0, 0.3753, 0.25], ["B", "4c", 0, 0.4752, 0.25], ["B", "4c", 0, 0.6775, 0.25]], "relaxed_in": "r²SCAN", "starting_structure": "a calculated one from the Alexandria database"}, "values": {"filled_shells": {"Mo 4d": {"electrons_per_atom": 5.1, "centre_eV": -4.6, "lower_mark_eV": -9.9, "upper_mark_eV": -0.8}, "Mn 3d": {"electrons_per_atom": 5.8, "centre_eV": -2.82, "lower_mark_eV": -5.6, "upper_mark_eV": -0.9}, "B 2p": {"electrons_per_atom": 2.5, "centre_eV": -6.24, "lower_mark_eV": -10.9, "upper_mark_eV": -2.9}}, "states_at_the_fermi_level_per_eV_per_atom": 0.32, "mean_states_per_eV_per_atom_in_ranges_from_the_fermi_level": {"−1.5 to 0 eV": 0.34, "−0.3 to 0 eV": 0.3, "0 to 0.3 eV": 0.35, "0 to 1.5 eV": 0.51}, "shares_at_the_fermi_level_percent": {"Mo 4d": 42, "Mn 3d": 37, "B 2p": 18, "the rest": 3}, "states_at_the_fermi_level_per_eV_per_atom_of_its_element": {"Mo 4d": 0.66, "Mn 3d": 0.58, "B 2p": 0.095}}, "ground_state": {"method": "r²SCAN", "program": "our DFT code", "energy_above_hull_meV_per_atom": 63, "magnetic_order": "ferromagnetic"}, "notes_on_the_results": {"notes": ["Within 1.5 eV of the Fermi level the density of states, per eV and atom and averaged over about 0.1 eV, is highest (0.70) at the upper end of that range. Within 1.5 eV of the Fermi level it is lowest (0.28) at −1.00 eV."]}, "run_times": {"this_property": ["Our DFT code, r²SCAN single point with density of states (10 atoms, 12×12×12 k-mesh, 9,702-point k-mesh for the density of states, spin-polarised): 81 s on 16 vCPUs (AMD EPYC)."]}}